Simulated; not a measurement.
{"formula": "Rb2HgPo", "space_group": "Fm-3m", "property": "spin–orbit splittings at the band edges", "method": {"name": "r²SCAN with spin–orbit coupling", "program": "dft", "known_error": "In our tests on 11 semiconductors with no atom heavier than tellurium, r²SCAN's split-off energies were typically 5% under the measured ones (in Carrier and Wei, arXiv:cond-mat/0403409), while its gaps are usually too narrow, and its spin splittings have had only one test against measurement (Sakano et al., arXiv:1205.3005)."}, "notes": ["The bands, and so the gap, were made self-consistent with spin–orbit coupling, with no atom moved.", "The crystal has an inversion, which with time reversal keeps every level twofold, so no band's spins are split.", "The remaining notes are on the crystal's structure and ground state.", "Nearly all the compounds of Po from which the hull is built are copies of like elements' compounds, so a missing competing phase is likelier than usual.", "Without spin–orbit coupling, the gap in r²SCAN+rVV10 of a compound of Pb, Bi or Po can be far wider than the real one, as it is in PbTe and Bi₂Te₃.", "With spin–orbit coupling a gap in r²SCAN+rVV10 is usually too narrow, so it needn't be nearer the real one than the gap without."], "values": {"r²SCAN_gap_without_the_coupling_eV": 2.1, "r²SCAN_gap_with_the_coupling_eV": 1.47, "valence_top_at": "L", "conduction_bottom_at": "L", "valence_spin_splitting_meV": 0, "valence_spin_splitting_coefficient_α_eV_Å": 0, "conduction_spin_splitting_meV": 0, "conduction_spin_splitting_coefficient_α_eV_Å": 0}, "structure": {"cell": {"a": 8.633}, "sites": [["Rb", "8c", 0.25, 0.25, 0.25], ["Hg", "4a", 0, 0, 0], ["Po", "4b", 0.5, 0.5, 0.5]], "relaxed_in": "r²SCAN+rVV10", "starting_structure": "a guess, made by putting other elements into another crystal's structure, with its cell estimated from like compounds, by learned potentials and a fit to DFT's volumes"}, "ground_state": {"method": "r²SCAN+rVV10", "program": "dft", "energy_above_hull_meV_per_atom": 0, "magnetic_order": "none"}, "notes_on_the_results": {"notes": ["Without the coupling, the valence edge at L has three levels within 314 meV. With it, the second pair of levels there lies 176 meV lower than the first, and the third 2.07 eV lower. The closest fit to one threefold level has a split-off energy of 1.96 eV. That doesn't count as a value, since levels so far apart may be unrelated, and fit by chance.", "Without the coupling, the conduction edge at L has three levels within 580 meV. With it, the second pair of levels there lies 663 meV higher than the first, and the third 1.02 eV higher. The closest fit to one threefold level has a split-off energy of 672 meV. That doesn't count as a value, since levels so far apart may be unrelated, and fit by chance."]}, "run_times": {"this_property": ["r²SCAN single point, 2 runs (4 atoms): 3 s (6×6×6 k-mesh) and 5 s (4×4×4 k-mesh) on 4 vCPUs (Intel Xeon).", "r²SCAN single point with band energies, 2 runs (4 atoms, 4×4×4 k-mesh): 5 s (bands at 32 k-points) and 8 s (bands at 13 k-points) on 4 vCPUs (Intel Xeon).", "r²SCAN+SOC single point with band energies (4 atoms, 4×4×4 k-mesh, with a search for the band edges over many further k-points): 11 s on 16 vCPUs (AMD EPYC).", "Together these used 4.3 vCPU-minutes."]}}